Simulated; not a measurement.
{"formula": "NaLi2I2Br", "space_group": "Cmc2_1", "property": "spin–orbit splittings at the band edges", "method": {"name": "r²SCAN with spin–orbit coupling", "program": "dft", "known_error": "In our tests on 11 semiconductors with no atom heavier than tellurium, r²SCAN's split-off energies were typically 5% under the measured ones (in Carrier and Wei, arXiv:cond-mat/0403409), while its gaps are usually too narrow, and its spin splittings have had only one test against measurement (Sakano et al., arXiv:1205.3005)."}, "notes": ["The bands, and so the gap, were made self-consistent with spin–orbit coupling, with no atom moved.", "The remaining notes are on the crystal's structure and ground state.", "The gap of a halide in r²SCAN+rVV10 is typically 25 to 35% too narrow, by our tests.", "With spin–orbit coupling a gap in r²SCAN+rVV10 is usually too narrow, so it needn't be nearer the real one than the gap without."], "caution": "Some of these results are doubtful; see the notes after them.", "values": {"r²SCAN_gap_without_the_coupling_eV": 4.76, "r²SCAN_gap_with_the_coupling_eV": 4.47, "valence_top_at": "Γ", "conduction_bottom_at": "Γ", "valence_spin_splitting_meV": 0, "valence_spin_splitting_coefficient_α_eV_Å": "under 0.05", "conduction_spin_splitting_meV": 0, "conduction_spin_splitting_coefficient_α_eV_Å": "under 0.05"}, "structure": {"cell": {"a": 13.274, "b": 7.938, "c": 7.418}, "sites": [["Na", "4a", 0, 0.1539, 0], ["Li", "8b", 0.1604, 0.3288, 0.4668], ["I", "8b", 0.1758, 0.3471, 0.8371], ["Br", "4a", 0, 0.1831, 0.3789]], "relaxed_in": "r²SCAN+rVV10", "starting_structure": "a calculated one from the Alexandria database"}, "ground_state": {"method": "r²SCAN+rVV10", "program": "dft", "energy_above_hull_meV_per_atom": 50, "magnetic_order": "none"}, "notes_on_the_results": {"notes": ["Without the coupling, the valence edge at Γ has three levels within 126 meV. With it, the second pair of levels there lies 89 meV lower than the first, and the third 313 meV lower. The closest fit to one threefold level has a split-off energy of 253 meV. That doesn't count as a value, since without the coupling another level lies only 125 meV beyond them, and may be among those pairs.", "Without the coupling, the conduction edge isn't a threefold level that lies clear of the other bands, so it gets no split-off energy.", "Spins at the valence edge: the band's two branches lie within 1 meV of each other. Near Γ they have no splitting that is linear in k, or one with a coefficient under 0.05 eV Å. The fit gives about 0.024, which is too small to be resolved here.", "Spins at the conduction edge: the band's two branches lie within 1 meV of each other. Near Γ they have no splitting that is linear in k, or one with a coefficient under 0.05 eV Å. The fit gives about 0.017, which is too small to be resolved here."]}, "run_times": {"this_property": ["r²SCAN single point, 2 runs (12 atoms): 14 s (3×3×3 k-mesh) and 30 s (5×5×5 k-mesh) on 4 vCPUs (Intel Xeon).", "r²SCAN single point with band energies (12 atoms, 3×3×3 k-mesh, bands at 51 k-points): 11 s on 16 vCPUs (Intel Xeon).", "r²SCAN single point with band energies (12 atoms, 3×3×3 k-mesh, bands at 4 k-points): 16 s on 4 vCPUs (Intel Xeon).", "r²SCAN+SOC single point with band energies (12 atoms, 3×3×3 k-mesh, with a search for the band edges over many further k-points): 63 s on 16 vCPUs (Intel Xeon).", "Together these used 24 vCPU-minutes."]}}